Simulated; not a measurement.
{"formula": "LaSb3O9", "space_group": "Cmcm", "property": "Bader charges", "method": {"name": "r²SCAN, with Bader's analysis of the density", "program": "our DFT code", "known_error": "In our tests on over 100 crystals, our DFT code's and VASP's mean charges of an element differed by 0.01 e in the median, and by about 0.3 e at most, in perchlorates, where our DFT code's match a calculation with all the electrons."}, "notes": ["Sites are numbered by element in the order of the structure's list, and are given only where an element's atoms differ by 0.05 e or more.", "A Bader charge is not an oxidation state: in a salt it's usually smaller, and in an alloy it also counts how the atoms share the space.", "Our own script averages the atoms' charges, and gives any maximum of the density on a bond between two like atoms of a non-metal or metalloid to those atoms.", "The values leave out spin–orbit coupling.", "The remaining notes are on the crystal's structure and ground state.", "The gap in r²SCAN is typically 20 to 30% too narrow, by our tests."], "values": {"mean_charges_e": {"La": 2.32, "Sb": 3.11, "O": -1.3}, "charges_of_unlike_sites_e": {"O1": -1.32, "O2": -1.27, "O3": -1.3, "O4": -1.3}, "mean_basin_volumes_Å3": {"La": 20.6, "Sb": 8.9, "O": 13.9}}, "structure": {"cell": {"a": 6.556, "b": 8.894, "c": 11.816}, "sites": [["La", "4c", 0, 0.2552, 0.25], ["Sb", "4a", 0, 0, 0], ["Sb", "8f", 0, 0.3783, 0.5917], ["O", "4c", 0, 0.5607, 0.25], ["O", "8f", 0, 0.1638, 0.6151], ["O", "8f", 0, 0.3961, 0.074], ["O", "16h", 0.196, 0.112, 0.0984]], "relaxed_in": "r²SCAN", "starting_structure": "a measured one from the Crystallography Open Database"}, "ground_state": {"method": "r²SCAN", "program": "our DFT code", "energy_above_hull_meV_per_atom": 0, "magnetic_order": "none"}, "notes_on_the_results": {"notes": ["The remaining notes are on the crystal's structure and ground state.", "The crystal's relaxation began in space group P2_1/m with 26 atoms in the primitive cell, and ended within 0.03 Å of the higher symmetry of space group Cmcm."]}, "run_times": {"this_property": ["Our DFT code, r²SCAN single point with Bader charges (26 atoms, 120 k-points): 11 s on 16 vCPUs (AMD EPYC)."]}}